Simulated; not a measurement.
{"material": "amorphous SiO₂/largely crystalline HfO₂ with an oxide layer of 75% Ac and 25% Ga", "family": "dipole layers between amorphous silica and largely crystalline hafnia", "design": {"dopant": "Ac", "codopant": "Ga", "share": 25}, "added_cations_1e14_per_cm2": {"Ac": 5.44, "Ga": 1.81}, "method": "Learned potentials made this structure. NEP89 quenched the two films, and PET-MAD relaxed them, and then, with every mass set to 25 u, melted the middle of the stack at 5000 K, held it at 3200 K for 4.5 ps, cooled it to 1400 K in 9 ps and then to 100 K, and relaxed it. r²SCAN at 500 eV (PAW, Γ point, dipole correction) then relaxed it for up to 12 steps, towards 0.12 eV/Å. Atoms tagged 0 stayed where the potentials put them, and those tagged 2 moved as one body. The undoped stacks' and crystalline oxides' values were calculated beforehand in the DFT code, with the same PAW files. A threshold shift is the vacuum step of a blank, which is the same stack with a layer of HfO₂, less this stack's.", "check_against_measurements": "This method missed its check: for six elements, differences between mean shifts were 0.32 V off, where 0.25 was allowed and predicting no change gives 0.44. That supports a large change's direction, and not its size. The other quantities are unchecked. No measured shift was compared for Ac. No measured shift was compared for Ga.", "limits": "There is no silicon channel, gate metal or fixed charge, and the layer was put at the interface by hand. The potentials have no explicit long-range electrostatics. PET-MAD's energies favour large dipoles more than r²SCAN's do, so it probably exaggerates differences between layers. The slab's free faces can set its gap. The melt's height is fixed by an assumed volume for each oxide, which the added thickness mostly repeats.", "note": "This is one small glass. Its step scatters from glass to glass by 0.6 to 1.2 V, depending on the layer, so only the mean of many is a prediction. A state's shares are as the DFT code divides it among the atoms, and another division would give other shares.", "zero_of_the_shifts": "The blank only adds HfO₂ to HfO₂, which should shift nothing, yet its vacuum step lies 0.26 ± 0.05 V from that of the stack with no layer, for an unknown cause. So the zero of these shifts is unsure by about that much, and those from the blank were mostly more negative than the measured ones.", "threshold_shift_of_all_cells_V": {"mean": -0.491, "standard_error": 0.072, "cells": 126, "mean_from_the_stack_with_no_layer": -0.238}, "r2SCAN": {"vacuum_step_hafnia_less_silica_eV": -1.401, "slab_gap_eV": 4.477, "highest_filled_state_shares": {"Si": 0.01, "O": 0.96, "Hf": 0.02, "Ac": 0.01, "Ga": 0.0}, "lowest_empty_state_shares": {"Si": 0.05, "O": 0.65, "Hf": 0.08, "Ac": 0.15, "Ga": 0.08}, "threshold_shift_V": -0.215, "largest_force_left_eV_per_angstrom": 2.953, "dopants": {"Ac": {"effective_coordination_number": 6.12, "oxygen_bond_angstrom": 2.558, "share_of_its_oxygens_on_Si": 0.55, "share_of_its_oxygens_on_Hf": 0.52}, "Ga": {"effective_coordination_number": 3.88, "oxygen_bond_angstrom": 1.836, "share_of_its_oxygens_on_Si": 0.5, "share_of_its_oxygens_on_Hf": 0.5}}, "Si_O_Si_bridges": 39, "oxygens_on_one_Si": 18, "O_O_bonds": 0}, "structure_from_the_learned_potentials": {"cell_angstrom": [10.5, 10.5, 29.0], "elements": "Si O Si O O O O O O Si O O O O Si Si O Si O Si O O O O Si O Si Si O O Si O O Si Si Si O O O Si O Si O O O Si Si Si Si O O O O O O O O O O O Si Si O O Si O O Si O O O O Hf O O O O O O O O O O O Hf Hf Hf O Hf O O O O O Hf Hf O O Hf O Hf O O O Hf O O O O Hf Hf O O Hf O O O O Hf Hf O O Hf Hf O O Hf O O Hf O O O Hf Hf O O O Hf O Hf O Hf O Ac Ga O O Ac O O O O Ac O Ac Ac O O Ga O Ac O O", "tags": "11101010110010101110000110000110000010011010110111100110111000100001110011112122211211121222111221212222121122212221211121121112211112211221222211111111111111111111", "positions_angstrom": [[6.086, 7.201, 16.421], [0.058, 1.024, 10.314], [3.587, 1.819, 13.815], [9.895, 1.526, 6.017], [3.284, 4.39, 11.943], [2.95, 8.216, 5.295], [6.447, 6.16, 17.794], [3.954, 6.67, 8.72], [10.076, 7.876, 14.151], [10.181, 1.319, 11.903], [7.539, 0.433, 5.248], [5.524, 9.154, 5.22], [1.338, 7.305, 11.752], [8.316, 4.594, 7.66], [6.621, 9.111, 10.762], [4.426, 3.384, 8.543], [0.148, 2.249, 15.142], [7.246, 4.434, 8.865], [2.007, 2.633, 10.215], [0.412, 2.685, 6.56], [1.203, 8.597, 7.206], [1.874, 0.763, 8.184], [1.94, 2.366, 6.144], [7.204, 5.892, 9.612], [7.401, 6.242, 11.165], [10.326, 4.081, 5.995], [7.068, 9.426, 5.69], [8.041, 10.284, 8.29], [0.317, 2.795, 8.189], [5.34, 8.618, 9.921], [9.105, 4.18, 12.556], [9.375, 7.399, 7.24], [2.1, 6.208, 6.789], [9.219, 7.242, 5.623], [4.06, 9.236, 5.95], [2.875, 1.327, 6.994], [10.088, 2.982, 11.994], [3.12, 4.274, 8.214], [8.546, 5.795, 5.298], [5.6, 2.774, 15.525], [6.294, 9.909, 12.113], [1.636, 7.568, 6.016], [7.631, 7.895, 11.237], [5.764, 4.244, 8.19], [7.526, 3.288, 9.949], [3.251, 3.019, 11.154], [8.265, 1.59, 6.126], [4.08, 8.249, 8.971], [1.432, 7.547, 10.175], [4.549, 2.926, 10.121], [7.485, 10.163, 9.809], [0.289, 7.352, 5.09], [3.415, 0.221, 5.951], [10.147, 4.92, 13.649], [2.693, 8.547, 9.803], [9.588, 9.929, 7.954], [6.162, 5.928, 12.117], [6.276, 0.572, 18.205], [8.754, 0.68, 12.337], [7.849, 1.303, 7.704], [10.303, 8.498, 8.004], [2.657, 5.803, 8.264], [1.566, 6.106, 9.411], [7.112, 9.356, 7.322], [8.732, 4.411, 6.117], [4.313, 8.902, 7.501], [8.168, 8.371, 5.089], [1.039, 1.767, 9.234], [2.998, 0.569, 14.662], [0.063, 8.178, 9.569], [4.19, 2.051, 7.64], [7.878, 3.098, 5.624], [1.14, 4.082, 14.818], [8.814, 5.543, 11.676], [1.325, 4.689, 16.623], [4.537, 3.099, 19.417], [0.79, 4.419, 23.91], [2.403, 1.02, 18.138], [4.292, 4.419, 23.91], [0.791, 9.668, 23.911], [9.543, 2.01, 21.901], [4.291, 0.714, 20.29], [1.855, 6.042, 14.342], [7.791, 9.667, 23.91], [7.837, 9.852, 17.872], [0.74, 5.005, 18.603], [5.993, 7.339, 19.782], [4.293, 9.668, 23.91], [2.643, 7.659, 19.695], [6.042, 9.985, 22.091], [6.04, 2.012, 21.901], [9.543, 9.985, 22.09], [7.397, 3.164, 19.172], [6.347, 8.666, 17.13], [8.953, 2.011, 16.242], [2.541, 8.517, 23.481], [4.288, 7.228, 23.848], [2.282, 6.384, 18.208], [9.542, 3.268, 23.483], [7.851, 0.822, 20.301], [4.292, 5.853, 22.38], [7.794, 4.418, 23.911], [7.794, 7.226, 23.851], [4.293, 1.978, 23.858], [9.592, 7.64, 19.773], [2.541, 4.737, 22.092], [4.474, 8.543, 19.342], [4.609, 2.239, 16.671], [9.543, 4.732, 22.088], [6.042, 3.268, 23.484], [9.543, 8.517, 23.482], [7.695, 8.555, 19.551], [0.792, 7.226, 23.855], [4.293, 0.606, 22.385], [2.536, 7.263, 21.897], [4.339, 6.124, 20.157], [0.793, 1.977, 23.857], [8.274, 10.452, 15.95], [8.115, 4.876, 18.44], [0.81, 10.24, 18.395], [2.544, 2.015, 21.903], [7.132, 2.414, 15.741], [9.341, 2.101, 19.849], [2.542, 3.27, 23.485], [9.756, 4.003, 19.534], [0.762, 10.061, 16.117], [2.782, 2.036, 19.812], [6.043, 4.735, 22.093], [6.043, 7.261, 21.899], [6.003, 1.788, 19.776], [7.811, 6.04, 20.178], [0.739, 6.225, 20.256], [9.078, 3.86, 16.985], [7.793, 0.603, 22.383], [0.791, 5.855, 22.381], [0.699, 1.099, 20.114], [4.513, 6.959, 16.149], [7.792, 1.976, 23.853], [0.793, 0.605, 22.384], [9.453, 1.092, 18.043], [7.794, 5.852, 22.381], [9.545, 7.26, 21.899], [6.042, 8.518, 23.481], [2.543, 9.989, 22.094], [4.203, 10.263, 17.132], [1.11, 0.617, 14.691], [2.812, 3.155, 14.364], [2.085, 3.715, 19.092], [4.433, 5.694, 13.598], [6.968, 7.198, 15.087], [0.786, 0.679, 12.908], [3.545, 1.762, 12.194], [2.253, 8.887, 17.919], [6.726, 1.946, 11.641], [9.719, 8.913, 18.016], [0.817, 7.598, 16.265], [8.042, 9.117, 13.865], [0.823, 8.811, 19.964], [5.294, 4.357, 15.395], [0.48, 6.639, 13.161], [7.764, 3.519, 13.081], [4.047, 4.691, 17.671], [5.197, 2.003, 14.093], [9.642, 6.348, 18.123]]}, "structure_after_r2SCAN": {"cell_angstrom": [10.5, 10.5, 29.0], "elements": "Si O Si O O O O O O Si O O O O Si Si O Si O Si O O O O Si O Si Si O O Si O O Si Si Si O O O Si O Si O O O Si Si Si Si O O O O O O O O O O O Si Si O O Si O O Si O O O O Hf O O O O O O O O O O O Hf Hf Hf O Hf O O O O O Hf Hf O O Hf O Hf O O O Hf O O O O Hf Hf O O Hf O O O O Hf Hf O O Hf Hf O O Hf O O Hf O O O Hf Hf O O O Hf O Hf O Hf O Ac Ga O O Ac O O O O Ac O Ac Ac O O Ga O Ac O O", "tags": "11101010110010101110000110000110000010011010110111100110111000100001110011112122211211121222111221212222121122212221211121121112211112211221222211111111111111111111", "positions_angstrom": [[5.649, 8.062, 16.056], [-0.004, 1.048, 10.235], [3.55, 2.353, 13.825], [9.895, 1.526, 6.017], [3.194, 4.671, 11.648], [2.95, 8.216, 5.295], [6.138, 7.059, 17.387], [3.954, 6.67, 8.72], [9.913, 8.161, 14.017], [10.069, 1.465, 11.771], [7.539, 0.433, 5.248], [5.524, 9.154, 5.22], [1.426, 7.451, 11.717], [8.316, 4.594, 7.66], [6.556, 9.165, 10.787], [4.426, 3.384, 8.543], [0.084, 2.863, 15.016], [7.237, 4.482, 8.871], [2.01, 2.599, 10.226], [0.412, 2.685, 6.56], [1.203, 8.597, 7.206], [1.874, 0.763, 8.184], [1.94, 2.366, 6.144], [7.207, 5.981, 9.569], [7.261, 6.154, 11.178], [10.326, 4.081, 5.995], [7.068, 9.426, 5.69], [8.041, 10.284, 8.29], [0.317, 2.795, 8.189], [5.26, 8.642, 9.973], [9.288, 4.29, 12.628], [9.375, 7.399, 7.24], [2.1, 6.208, 6.789], [9.219, 7.242, 5.623], [4.06, 9.236, 5.95], [2.875, 1.327, 6.994], [10.011, 3.136, 11.78], [3.12, 4.274, 8.214], [8.546, 5.795, 5.298], [5.198, 3.702, 15.586], [6.226, 10.137, 12.022], [1.636, 7.568, 6.016], [7.298, 7.823, 11.425], [5.764, 4.244, 8.19], [7.465, 3.367, 10.004], [3.23, 3.208, 11.079], [8.265, 1.59, 6.126], [4.072, 8.255, 8.955], [1.429, 7.591, 10.126], [4.551, 2.958, 10.106], [7.543, 10.012, 9.794], [0.289, 7.352, 5.09], [3.415, 0.221, 5.951], [10.357, 5.189, 13.447], [2.667, 8.592, 9.722], [9.588, 9.929, 7.954], [6.085, 5.427, 11.977], [6.041, 1.402, 17.885], [8.618, 0.919, 12.222], [7.849, 1.303, 7.704], [10.303, 8.498, 8.004], [2.657, 5.803, 8.264], [1.553, 6.14, 9.39], [7.112, 9.356, 7.322], [8.732, 4.411, 6.117], [4.313, 8.902, 7.501], [8.168, 8.371, 5.089], [1.042, 1.773, 9.22], [2.863, 1.133, 14.624], [0.029, 8.185, 9.573], [4.19, 2.051, 7.64], [7.878, 3.098, 5.624], [1.194, 4.589, 14.888], [8.664, 5.503, 11.735], [1.389, 5.307, 16.632], [4.197, 3.961, 19.295], [0.489, 5.285, 23.567], [1.983, 1.91, 17.763], [3.99, 5.286, 23.567], [0.49, 10.535, 23.568], [9.242, 2.876, 21.558], [3.984, 1.53, 19.914], [1.836, 6.511, 14.256], [7.49, 10.534, 23.567], [7.642, 10.802, 17.449], [0.447, 5.789, 18.358], [5.801, 8.187, 19.453], [3.991, 10.534, 23.567], [2.382, 8.554, 19.431], [5.741, 10.852, 21.748], [5.739, 2.878, 21.558], [9.241, 10.851, 21.747], [7.061, 4.048, 18.824], [6.333, 9.534, 16.437], [8.538, 2.975, 15.587], [2.239, 9.384, 23.138], [3.987, 8.094, 23.505], [1.976, 7.242, 18.021], [9.241, 4.134, 23.14], [7.534, 1.697, 19.981], [3.991, 6.719, 22.037], [7.492, 5.285, 23.568], [7.493, 8.093, 23.508], [3.992, 2.844, 23.514], [9.278, 8.455, 19.379], [2.24, 5.603, 21.749], [4.265, 9.372, 19.002], [4.191, 3.119, 16.68], [9.241, 5.598, 21.745], [5.741, 4.134, 23.141], [9.241, 9.383, 23.139], [7.367, 9.436, 19.159], [0.49, 8.092, 23.512], [3.992, 1.472, 22.042], [2.235, 8.13, 21.554], [4.056, 7.007, 19.87], [0.491, 2.844, 23.513], [7.936, 11.491, 15.49], [7.871, 5.648, 17.922], [0.486, 11.044, 18.049], [2.242, 2.882, 21.559], [6.725, 3.753, 16.071], [9.032, 2.904, 19.438], [2.24, 4.136, 23.142], [9.387, 4.816, 19.163], [0.506, 10.634, 15.866], [2.443, 2.86, 19.456], [5.742, 5.602, 21.749], [5.741, 8.127, 21.556], [5.709, 2.664, 19.424], [7.518, 6.881, 19.768], [0.388, 7.055, 19.963], [9.102, 4.739, 16.587], [7.492, 1.469, 22.04], [0.49, 6.721, 22.038], [0.354, 1.893, 19.787], [4.02, 8.158, 16.081], [7.49, 2.843, 23.51], [0.492, 1.471, 22.041], [9.094, 1.967, 17.6], [7.493, 6.718, 22.038], [9.244, 8.127, 21.556], [5.74, 9.384, 23.137], [2.242, 10.855, 21.75], [3.986, 11.012, 17.004], [0.943, 1.268, 14.561], [2.7, 3.677, 14.132], [1.724, 4.628, 19.2], [4.217, 6.307, 13.157], [6.194, 7.697, 14.571], [0.69, 0.932, 12.802], [3.656, 2.1, 12.245], [2.031, 9.772, 17.76], [6.612, 2.308, 11.842], [9.382, 9.757, 17.694], [1.18, 8.293, 15.924], [7.875, 9.495, 13.886], [0.482, 9.629, 19.652], [4.725, 5.208, 15.23], [0.403, 6.974, 13.094], [8.318, 3.49, 13.714], [3.826, 5.632, 17.671], [5.113, 2.673, 14.246], [9.39, 7.158, 17.779]]}, "run_times": ["melt and quench of 2 cells with the learned potential PET-MAD, 64 runs (164 atoms): 3,773 to 7,438 s each on 4 vCPUs (AMD EPYC).", "r²SCAN relaxation, 128 runs (164 atoms): 340 to 8,489 s each on 16 vCPUs (AMD EPYC, Intel Xeon).", "HSE06 single point, 4 runs (164 atoms): 819 to 1,460 s each on 16 vCPUs (AMD EPYC)."]}